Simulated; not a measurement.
{"material": "amorphous Co₈₃Nb₁₂Ta₅", "nominal_atomic_percent": {"Co": 83.0, "Nb": 12.0, "Ta": 5.0}, "how_its_cells_were_made": "The learned potential PET-OMat-S 1.0 cooled 4 melts of about 100 atoms (starting temperature 1700 to 2000 K) at 14 to 47 K/ps, with its pressure corrected to DFT's, to 45% of their starting temperature, and then to 300 K in a few ps. VASP, in r²SCAN at one k-point, with collinear spin from a ferromagnetic start, then relaxed each glass's atoms and volume at 0 K. So fast a quench leaves more disorder than a real glass has, and the composition may really crystallise or unmix.", "cell": "Number 3 of 4. One cell's values scatter about the glass's.", "atoms_in_the_cell": {"Co": 83, "Nb": 12, "Ta": 5}, "structure": {"method": "A learned potential's quench, relaxed in r²SCAN by VASP.", "cubic_cell_side_angstrom": 10.641, "positions_angstrom": {"Co": [[2.53, 1.97, 1.29], [8.64, 10.12, 1.12], [2.53, 7.47, 10.41], [8.53, 4.11, 7.62], [6.8, 8.8, 7.13], [1.78, 0.64, 3.23], [10.05, 10.0, 9.47], [5.12, 2.4, 8.7], [7.81, 9.38, 3.15], [4.09, 5.29, 5.63], [9.25, 2.47, 4.06], [6.35, 9.13, 1.26], [0.19, 7.15, 4.25], [2.51, 2.78, 9.01], [8.94, 3.77, 9.88], [3.45, 9.68, 3.93], [4.58, 8.49, 7.94], [1.51, 9.09, 2.4], [1.41, 4.32, 1.36], [4.3, 6.39, 9.38], [7.02, 3.12, 0.55], [10.29, 0.94, 5.62], [9.45, 3.59, 1.49], [8.61, 6.56, 4.42], [1.66, 5.23, 5.21], [3.6, 8.23, 1.75], [1.41, 0.76, 9.42], [1.47, 2.58, 4.71], [5.24, 3.91, 4.1], [0.76, 7.97, 6.64], [9.89, 0.14, 3.4], [9.14, 8.26, 8.06], [1.98, 4.14, 7.15], [0.54, 2.88, 10.47], [7.2, 7.03, 2.63], [5.81, 0.01, 8.45], [4.74, 6.24, 3.29], [7.64, 9.72, 9.47], [0.19, 4.43, 8.59], [6.7, 7.41, 9.11], [8.83, 6.05, 8.97], [10.48, 3.41, 6.16], [5.54, 4.68, 1.73], [2.43, 9.88, 0.26], [6.95, 8.21, 4.95], [4.1, 4.44, 8.07], [3.9, 1.54, 3.79], [9.93, 8.56, 2.62], [2.39, 0.54, 5.51], [4.58, 9.17, 10.13], [9.44, 6.27, 2.17], [8.37, 0.02, 7.38], [6.56, 2.16, 4.49], [0.99, 9.48, 4.69], [5.36, 2.36, 2.17], [7.96, 1.5, 2.34], [3.86, 1.08, 10.29], [5.97, 0.22, 3.14], [7.43, 2.07, 8.7], [1.53, 1.91, 7.09], [7.84, 0.25, 4.97], [0.51, 2.44, 2.55], [8.3, 4.4, 5.32], [7.78, 5.43, 0.59], [4.06, 10.61, 1.8], [1.19, 6.69, 1.88], [3.28, 5.84, 1.32], [6.21, 1.53, 6.77], [8.31, 2.23, 6.27], [1.78, 8.95, 8.75], [0.4, 7.0, 8.98], [7.72, 6.48, 6.82], [5.48, 6.35, 7.22], [8.84, 1.5, 10.58], [4.66, 7.72, 5.53], [10.38, 5.58, 0.15], [2.81, 9.02, 6.3], [2.11, 5.2, 9.72], [0.53, 10.22, 7.25], [0.33, 8.41, 0.36], [5.34, 8.51, 3.29], [6.26, 4.0, 6.55], [6.37, 5.88, 4.89]], "Nb": [[7.57, 4.28, 2.97], [3.38, 0.28, 7.97], [0.25, 0.49, 1.03], [6.27, 0.76, 0.27], [5.55, 6.9, 0.71], [2.61, 7.2, 4.14], [6.48, 4.75, 9.13], [4.1, 3.74, 0.11], [2.99, 4.07, 3.23], [2.68, 6.66, 7.42], [3.99, 2.67, 6.12], [5.18, 10.33, 5.65]], "Ta": [[10.58, 4.66, 3.69], [10.2, 5.9, 6.54], [9.99, 1.85, 8.29], [9.3, 8.89, 5.56], [8.52, 7.82, 0.26]]}}, "density": {"method": "The volume that VASP's r²SCAN gave after the learned potential's quench.", "known_error": "Against 31 measured amorphous metals it was 3% high on average, and its root-mean-square error in a change was 9%.", "g_per_cm3": 9.52}}